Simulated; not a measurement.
{"formula": "KSnSb", "space_group": "P6_3mc", "property": "electronic permittivity and Born charges", "method": {"name": "HSE06 perturbation theory, with the ions held, on the structure from r²SCAN+rVV10", "program": "dft", "known_error": "In our tests of HSE06 on 19 crystals without moments, the electronic permittivity was typically 2% from the measured one, and at worst 35% too low."}, "notes": ["The indices and the reflectance, at normal incidence, hold well below the gap and above the vibrations, and the polarisability is by Clausius and Mossotti's relation. A single permittivity is a mean over directions, and the single index and the reflectance follow from the mean electronic permittivity. The principal indices are listed lowest first, and the birefringence is their spread.", "Tensors have x along a and y in the plane of a and b, and a Born tensor is that of the atom at its site's listed position, with a row for each direction of the field.", "The structure's stability wasn't tested in HSE06.", "The values leave out spin–orbit coupling.", "The remaining notes are on the crystal's structure and ground state.", "Without spin–orbit coupling, a narrow gap in r²SCAN+rVV10 of a compound of Sb, Te, Hg or Tl can be too wide as well as too narrow.", "With spin–orbit coupling a gap in r²SCAN+rVV10 is usually too narrow, so it needn't be nearer the real one than the gap without."], "caution": "Some of these results are doubtful; see the notes after them.", "structure": {"cell": {"a": 4.381, "c": 12.975}, "sites": [["K", "2b", "1/3", "2/3", 0], ["Sn", "2a", 0, 0, 0.2009], ["Sb", "2b", "1/3", "2/3", 0.3106]], "relaxed_in": "r²SCAN+rVV10", "starting_structure": "a measured one from the Crystallography Open Database"}, "values": {"electronic_permittivity": 9.75, "refractive_index": 3.12, "principal_refractive_indices": [2.556, 3.371, 3.371], "birefringence": 0.815, "reflectance_below_the_gap": 0.265, "electronic_polarisability_Å3_per_formula_unit": 19.2, "electronic_permittivity_tensor": [[11.4, 0, 0], [0, 11.4, 0], [0, 0, 6.53]], "born_charges_e": [{"site": "K", "mean": 1.16, "tensor": [[0.88, 0, 0], [0, 0.88, 0], [0, 0, 1.71]]}, {"site": "Sn", "mean": 0.59, "tensor": [[1.11, 0, 0], [0, 1.11, 0], [0, 0, -0.44]]}, {"site": "Sb", "mean": -1.75, "tensor": [[-2.0, 0, 0], [0, -2.0, 0], [0, 0, -1.27]]}]}, "ground_state": {"method": "r²SCAN+rVV10", "program": "dft", "energy_above_hull_meV_per_atom": 0, "magnetic_order": "none"}, "notes_on_the_results": {"notes": ["Where the gap without exact exchange is narrow or closed, as it is here, HSE06's electronic permittivity can be far off."]}, "run_times": {"this_property": ["HSE06 single point (6 atoms, 50 k-points): 12 s on 16 vCPUs (AMD EPYC).", "HSE06 DFPT permittivity and Born charges with their ground state (6 atoms, 50 k-points, 1,944-point k-mesh for the field's response in a reduced basis, 9-point k-mesh for the exact exchange in that response): 8.6 min on 32 vCPUs (AMD EPYC).", "Together these used 4.6 vCPU-hours."]}}